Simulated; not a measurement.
{"step": "MoF6* + SiH3* → MoF5* + SiH3F*", "face": "tetragonal MoSi₂(112)", "about": "Part of a network of reactions for the thermal atomic layer deposition of MoSi2 on itself. The slab was cut from the crystal at rev-vdW-DF2's lattice (a = 3.215, c = 7.867 Å), and is 8.3 Å thick, with its lowest 57% of atoms held and Si outermost. In rev-vdW-DF2 it had the lowest surface energy of 19 endings of 9 low-index faces that aren't polar, each in its smallest cell, at chemical potentials midway between those of the film's equilibria with its two neighbouring solids. In rev-vdW-DF2's tests of this slab with Cl, CO and an adatom, a finer k-mesh than the energies' moved an energy of adsorption by up to 0.02 eV (1.8%), a wider cell (where the site was the same) by 0.03 eV (2.3%), and more held layers by 0.09 eV (7.4%), where the percentages are of those energies' mean size. Its outer atoms shift off their symmetric places, in patterns that lie within 0.02 eV a cell of one another. The film is taken to be this form of the crystal, though it may grow in another, or be amorphous.", "method": "Plane-wave PAW DFT in our DFT code. rev-vdW-DF2 made the structures and vibrations, from starts that learned potentials proposed, and r²SCAN+rVV10, optB88-vdW and RPBE are single points on those structures. optB88-vdW is close kin to rev-vdW-DF2, so their agreement shows little, and RPBE has no dispersion, so it binds large fragments too weakly. A star marks what is adsorbed. Each fragment is alone in its cell on a clean face, where a film that grows is crowded and rough. Energies are electronic, with no zero-point energy unless they say so. The slab is Mo24Si60, with its lowest 48 atoms held, in a cell of 1.24 nm² by 27.5 Å, with a dipole correction. Its k-mesh is 2×2 shifted for structures and 3×3 for energies, which are extrapolated from a Gaussian smearing of 0.2 eV. Each energy had a search for lower electronic states. rev-vdW-DF2's also tested for a magnet, and the other methods have spin only where it found one. Wavenumbers are with the slab held still, so by the reduced mass the stretch of a bond to one of its atoms is too low, by up to about half where that atom is much the lighter. Reactants and products are each at their lowest found, and apart, from runs that aren't among those timed here. For a metal complex that any cycle doses, a whole silane, H2, O2, O3 and N2O, that is only among the forms in which it lands from the gas. Atoms count as bonded within 1.22 times the sum of their covalent radii plus 0.1 Å, and hollows of different stacking aren't told apart.", "search": "The learned potential PET-MAD began 36 scans and 80 guesses with the bonds half made, and refined the lowest. Another learned potential climbed from 32 copies of the lowest tops. DFT tried 4 of the lowest paths, and a lower one may exist. Moves between sites and conformers are taken to be faster than the step. One calculator jumped between all these structures, which is the likely cause of any warning on its trajectory's energy.", "known_errors": ["Against 15 barriers of small molecules on Ru, Rh, Ir and NiAl, derived from measurements (three are those of functionals that match molecular beams, one of them RPBE), the mean absolute error was 0.41 eV (46% of the mean size) in rev-vdW-DF2, 0.50 (55%) in r²SCAN+rVV10, 0.35 (39%) in optB88-vdW and 0.16 (18%) in RPBE. On average rev-vdW-DF2 put the 7 from the gas 0.56 eV (77%) too low, the 5 splittings on the surface 0.29 eV (31%) too low and the 3 recombinations 0.28 eV (22%) too high. In rev-vdW-DF2, 29 differences between them of over 0.2 eV (0.87 on average) were 58% off, and 86% had the right sign. So rev-vdW-DF2 missed our pass mark (0.2 eV and 25%, with differences under 50% off and 85% right in sign). RPBE met it. Trends between faces are barely tested. No measured case had a halogen, a precursor or a large ligand, or was on Mo or a silicide.", "In all 26 whole reactions that were checked against tabulated enthalpies (of metal halides, carbonyls and RuO₄), all four methods put the way from the gaseous precursor to the film too far uphill, by a mean 1.6 to 1.9 eV a molecule (47% to 57% of the mean size). Their spread doesn't show this error, and how it's shared among the steps is unknown.", "A random 162 steps were searched again on PET-MAD alone, about three times as hard and from another seed. In rev-vdW-DF2 its top was over 0.1 eV lower (about 14% of a typical barrier) in 24, and that much higher in 11. Only 10 of the lower ones were converged saddles that lead to the products, and those were at most 0.5 eV lower.", "As a test of the program alone, VASP made r²SCAN+rVV10 single points on the same structures for 1099 steps of smaller fragments without spin. Its barriers differed from our DFT code's by a mean 0.004 eV (0.6% of their mean size), and by at most 0.03."], "outcome": "The top is a saddle that was converged on DFT's forces, with a negative curvature along its mode. DFT relaxations from its two sides gave the structures before and after it. Those could stop at 0.05 eV/Å, so either may be a shelf and no true minimum. It's the highest point of a path of several stages, not all of which DFT followed.", "top_above_the_reactants_eV": {"r²SCAN+rVV10": 1.85, "optB88-vdW": 1.62, "RPBE": 1.68}, "reaction_energy_eV": {"rev-vdW-DF2": -0.08, "r²SCAN+rVV10": -0.17, "optB88-vdW": -0.03, "RPBE": 0.28, "range": "0.45 eV, 321% of their mean size (0.14 eV without RPBE)", "signs": "differ, but only by RPBE's"}, "rates": {"about": "By transition-state theory, at kT/h over the highest in free energy of the top and the two sides, with no tunnelling, diffusion or count of equivalent paths. Where two fragments meet, a constant is per site, and is to be multiplied by both coverages. The adsorbate's atoms vibrate harmonically on a rigid slab, with imaginary modes and those under 50 cm⁻¹ raised to that, which understates the entropy of what is loosely bound.", "°C": [200, 300, 400], "forward": {"rev-vdW-DF2_zero_point_change_to_the_top_eV": 0.0, "rev-vdW-DF2_prefactor_over_the_top_at_300_°C_per_s": "1.6e+12", "log10_rate_constant_per_s": {"rev-vdW-DF2": [-5.0, -2.0, 0.1], "r²SCAN+rVV10": [-7.5, -4.1, -1.7], "optB88-vdW": [-5.1, -2.0, 0.1], "RPBE": [-5.7, -2.6, -0.4], "range": [2.5, 2.1, 1.8], "range_without_RPBE": [2.5, 2.1, 1.8]}}, "backward": {"rev-vdW-DF2_zero_point_change_to_the_top_eV": -0.04, "rev-vdW-DF2_prefactor_over_the_top_at_300_°C_per_s": "3.3e+12", "log10_rate_constant_per_s": {"rev-vdW-DF2": [-5.1, -2.0, 0.2], "r²SCAN+rVV10": [-8.7, -4.9, -2.3], "optB88-vdW": [-4.6, -1.6, 0.5], "RPBE": [-2.0, 0.5, 2.3], "range": [6.7, 5.4, 4.6], "range_without_RPBE": [4.1, 3.3, 2.8]}}}, "in_rev-vdW-DF2": {"apart": {"MoF6*": "F to 1 Si (×2)", "SiH3*": "Si to 1 Si", "MoF5*": "Mo to 1 Mo and 2 Si; F to 1 Si (×3)", "SiH3F*": "no bond to the slab"}, "along_the_path": {"before": {"eV_against_the_top_on_the_structures_mesh": -0.71, "parting_Mo1–F2_Å": 1.93, "forming_F2–Si8_Å": 3.05, "bonded": "F to 1 Si; Si to 1 Si"}, "top": {"eV_against_the_top_on_the_structures_mesh": 0.0, "parting_Mo1–F2_Å": 2.19, "forming_F2–Si8_Å": 1.79, "bonded": "F to 1 Si; Si to 1 Si"}, "after": {"eV_against_the_top_on_the_structures_mesh": -0.53, "parting_Mo1–F2_Å": 2.39, "forming_F2–Si8_Å": 1.66, "bonded": "F to 1 Si"}}, "at_the_top": {"bonds_to_the_slab_Å": {"F6–Si(s)": [1.71], "Si8–Si(s)": [2.66]}, "own_bonds_Å": {"Mo1–F2": 2.19, "Mo1–F3": 1.87, "Mo1–F4": 1.88, "Mo1–F5": 1.85, "Mo1–F6": 2.26, "Mo1–F7": 1.86, "F2–Si8": 1.79, "Si8–H9": 1.49, "Si8–H10": 1.53, "Si8–H11": 1.49}, "bader_charge_e": -0.88, "bader_charges_e": {"Mo1": 2.54, "F2": -0.85, "F3": -0.57, "F4": -0.62, "F5": -0.57, "F6": -0.86, "F7": -0.57, "Si8": 2.53}, "work_function_eV": {"clean": 4.58, "with_it": 5.57}, "moment_of_the_cell_μB": 1.6, "largest_move_of_a_slab_atom_Å": 0.13, "wavenumbers_cm-1": "257i 17 24 42 59 71 76 86 122 133 156 170 173 180 198 212 221 242 264 366 473 559 584 631 659 680 694 860 877 1008 1870 2149 2188", "structure_Å": "Mo1 0.00 0.00 3.49; F2 -1.92 0.74 2.72; F3 1.66 -0.57 4.13; F4 0.61 1.24 2.22; F5 -1.08 -1.45 3.88; F6 0.45 -1.40 1.76; F7 -0.28 1.13 4.94; Si8 -2.80 2.29 2.72; H9 -1.71 3.29 2.84; H10 -4.00 2.96 2.04; H11 -3.41 1.94 4.04; Si(s) 0.55 -1.43 0.06; Si(s) -2.62 1.73 0.12"}}, "notes": ["MoF6* is taken as it lands from the gas, with no full bond from its Mo to the slab. A form with one may be much lower, and may be the one in which it lands on another face.", "SiH3F* is taken as it lands from the gas, with no full bond from its Si to the slab. A form with one may be much lower, and may be the one in which it lands on another face."], "run_times": ["a search for a fragment's poses with the learned potential PET-MAD (91 atoms): 348 s on 16 vCPUs (AMD EPYC).", "a search for a step's saddles with the learned potential PET-MAD (95 atoms): 3,054 s on 16 vCPUs (AMD EPYC).", "rev-vdW-DF2 search for a saddle and its ends in our DFT code, with the learned potential PET-MAD choosing the steps, 2 runs (95 atoms): 824 to 7,198 s each on 16 vCPUs (AMD EPYC).", "rev-vdW-DF2 relaxation of a slab in our DFT code (84 atoms): 23 s on 16 vCPUs (AMD EPYC).", "rev-vdW-DF2 single point on a slab in our DFT code, with a search for lower electronic states, 3 runs (84 to 95 atoms): 18 to 342 s each on 16 vCPUs (AMD EPYC).", "r²SCAN+rVV10 single point on a slab in our DFT code, with a search for lower electronic states, 2 runs (84 to 95 atoms): 123 to 556 s each on 16 vCPUs (AMD EPYC).", "optB88-vdW single point on a slab in our DFT code, with a search for lower electronic states, 2 runs (84 to 95 atoms): 34 to 267 s each on 16 vCPUs (AMD EPYC).", "RPBE single point on a slab in our DFT code, with a search for lower electronic states, 2 runs (84 to 95 atoms): 23 to 249 s each on 16 vCPUs (AMD EPYC).", "searches for saddles and their ends with a learned potential, and not DFT (95 atoms): 36 s on one shared H100.", "rev-vdW-DF2 force constants of an adsorbate by finite differences in our DFT code, 2 runs (95 atoms): 579 to 734 s each on 16 vCPUs (AMD EPYC)."]}